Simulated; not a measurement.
{"material": "amorphous La₆₃Ti₃₇ oxide", "nominal_atomic_percent": {"La": 23.46, "O": 62.76, "Ti": 13.78}, "how_its_cells_were_made": "The learned potential PET-MAD-S 1.6 cooled 6 melts of about 102 atoms (starting temperature 3500 to 4200 K) at 76 to 250 K/ps, with its pressure corrected to DFT's, to 45% of their starting temperature, and then to 300 K in a few ps. VASP, in r²SCAN+rVV10 without spin, then relaxed each glass's atoms and volume at 0 K. Springs kept the hot anions from pairing. So fast a quench leaves more disorder than a real glass has, and the composition may really crystallise or unmix.", "cell": "Number 4 of 6. One cell's values scatter about the glass's.", "atoms_in_the_cell": {"La": 24, "O": 64, "Ti": 14}, "structure": {"method": "A learned potential's quench, last relaxed in r²SCAN+rVV10 by our DFT code.", "cubic_cell_side_angstrom": 11.559, "positions_angstrom": {"La": [[3.45, 1.36, 8.68], [0.77, 7.58, 9.48], [6.91, 8.05, 5.81], [6.34, 5.74, 2.69], [0.11, 6.66, 5.74], [3.68, 6.68, 11.42], [9.81, 1.7, 9.96], [6.71, 4.06, 8.65], [1.69, 9.99, 6.41], [2.91, 4.78, 8.44], [11.54, 2.09, 6.72], [10.83, 3.55, 2.69], [9.7, 9.92, 7.65], [8.66, 4.48, 5.11], [3.96, 9.03, 2.95], [2.45, 0.6, 3.43], [0.65, 7.66, 2.1], [6.82, 0.05, 2.83], [4.19, 9.15, 8.88], [9.05, 5.97, 0.25], [4.65, 3.42, 5.47], [9.32, 9.87, 0.27], [4.4, 0.17, 0.25], [10.23, 0.28, 3.87]], "O": [[4.93, 7.11, 4.27], [7.38, 1.87, 9.38], [8.89, 9.28, 5.34], [3.02, 7.1, 9.09], [4.56, 8.36, 6.68], [5.72, 7.68, 10.0], [8.45, 5.76, 9.41], [0.65, 0.23, 5.31], [1.9, 9.74, 2.55], [4.71, 3.24, 7.79], [4.38, 9.28, 11.44], [7.77, 8.65, 8.05], [9.25, 3.28, 0.04], [2.2, 7.87, 5.15], [7.99, 0.81, 4.67], [4.55, 11.2, 2.45], [9.52, 5.9, 6.83], [0.33, 2.72, 10.75], [0.06, 0.24, 8.48], [11.19, 0.19, 11.35], [9.85, 7.96, 1.61], [10.25, 2.53, 4.79], [8.93, 10.2, 2.73], [5.66, 7.6, 1.42], [3.36, 10.46, 4.83], [4.35, 4.45, 1.42], [7.96, 8.04, 10.99], [1.9, 9.77, 8.97], [6.91, 4.51, 0.4], [8.44, 4.3, 2.54], [6.26, 2.09, 1.15], [2.82, 3.25, 3.8], [8.55, 11.04, 9.69], [2.08, 0.42, 10.61], [10.85, 5.6, 10.21], [1.65, 7.75, 0.05], [11.52, 8.57, 7.2], [2.71, 1.4, 1.31], [6.67, 11.54, 7.18], [2.42, 5.98, 2.47], [0.42, 5.54, 7.87], [3.8, 11.08, 7.28], [0.27, 1.21, 2.25], [6.0, 9.99, 4.66], [10.0, 3.42, 8.23], [6.5, 6.3, 7.71], [9.41, 0.74, 7.09], [5.38, 11.21, 9.64], [2.0, 5.09, 10.67], [6.34, 4.58, 4.56], [8.81, 1.55, 2.14], [7.39, 2.98, 6.57], [4.49, 2.27, 10.62], [1.31, 3.52, 1.32], [4.89, 4.82, 10.23], [10.99, 8.33, 4.07], [8.04, 7.11, 3.87], [10.93, 9.46, 9.99], [4.92, 1.11, 4.97], [10.81, 5.2, 4.25], [2.0, 2.69, 7.55], [3.37, 5.42, 6.22], [11.17, 5.4, 1.16], [6.86, 10.3, 0.68]], "Ti": [[10.19, 5.19, 8.39], [2.7, 4.23, 2.3], [7.96, 2.94, 1.31], [7.28, 7.24, 9.06], [5.27, 3.6, 0.04], [4.87, 11.04, 5.69], [6.18, 8.71, 0.08], [0.67, 10.88, 9.89], [0.46, 4.51, 11.3], [9.28, 8.53, 3.59], [3.75, 7.1, 5.65], [1.06, 1.47, 0.52], [7.83, 1.23, 6.36], [6.98, 0.16, 9.04]]}}, "density": {"method": "The volume that VASP's r²SCAN+rVV10 gave after the learned potential's quench.", "known_error": "It was 4% from the measured density (root mean square) in 45 oxide glasses and dense films.", "g_per_cm3": 5.41}, "thermal_conductivity": {"method": "Calculated by the harmonic theory of Allen and Feldman, in r²SCAN+rVV10 without spin, by our plane-wave PAW DFT code. That relaxed the cell's atoms again at its volume, to 0.003 eV/Å, and found its force constants by perturbation theory, at 500 eV and Γ. They were interpolated to 4×4×4 wavevectors, with the long-ranged forces of the Born charges. A mode's diffusivity sums its couplings to the others by the heat flux, and we gave that sum's delta function a Gaussian's standard deviation of 0.91 meV, which is four spacings of the lower half of the modes. The modes have Bose–Einstein statistics, and the structure is frozen at every temperature. Anharmonicity, the long free paths of sound waves, any electrons' heat and a film's interfaces are left out.", "known_error": "It usually reads low, and it failed its check on films. For about 55 bulk oxide glasses at room temperature, it gave a median 0.8 of the measured value, and 0.65 to 1.1 for eight in ten. About a quarter of those were measured as diffusivities, which we multiplied by our own heat capacities. For 19 oxide and nitride films the median was 0.8 too, but that range was 0.5 to 1.6, and it predicted the changes between one laboratory's films no better than assuming none. In–Zn and In–Ga–Zn oxides read 0.45 to 0.75, and no oxide of Hf or Zr could be checked. Other temperatures are nearly unchecked, and the cold values can be much lower still, as Si₃N₄'s was at 100 K.", "at_300_k_w_per_m_k": 0.768, "along_x_y_and_z_at_300_k_w_per_m_k": [0.789, 0.749, 0.766], "by_temperature_w_per_m_k": {"100 K": 0.41, "150 K": 0.551, "200 K": 0.65, "250 K": 0.719, "300 K": 0.768, "400 K": 0.828, "500 K": 0.862, "600 K": 0.881}}, "dielectric_response": {"method": "Perturbation theory in r²SCAN+rVV10 by our DFT code, on a shifted 2×2×2 mesh, with the ions' part from the harmonic modes at Γ. One soft mode can dominate that part in a cell.", "known_error": "These weren't themselves checked against measurements. In 356 oxide cells both constants were a median 2% above those of a method in VASP, whose static constant erred by about 25% against measured oxides. That one was 1.6 to 1.8 times too high for five of nine films with much La or Zr, and only 0.4 to 0.6 of the four highest measured constants, those of Nb₂O₅, SrTa₂O₆, LaLuO₃ and a bismuth borate.", "electronic_dielectric_constant": 4.33, "static_dielectric_constant": 21.1, "mean_born_charges_e": {"La": 4.23, "O": -2.5, "Ti": 4.19}}, "notes_on_the_results": {"remarks": ["1 of the 6 melts showed Bragg peaks at first, and ended amorphous only when cooled again, faster."]}, "run_times": ["r²SCAN+rVV10 relaxation, perturbation theory with a field and Allen–Feldman sums in our DFT code (102 atoms): 730 s on 16 vCPUs (AMD EPYC)."]}